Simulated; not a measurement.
{"formula": "Sr6ZnIn5", "space_group": "Cmmm", "property": "relaxed structure and formation energy", "method": {"name": "r²SCAN", "program": "dft", "known_error": "On alloys and other crystals with few anions or none in our tests, it missed measured formation enthalpies by 0.05 eV per atom and volumes by 1.5% on average. Its competing phases and elements may have used any of our builds. Put on one zero, their energies agreed within 0.13 meV per atom in nine of ten, but about one magnetic run in fifty ended in another state."}, "notes": ["A learned potential took the relaxation's first steps, and DFT finished it. No distortion of lower symmetry was looked for, except any that an order of spins or orbitals brings, so the crystal may be unstable against one.", "The hull is built from a list of measured and predicted phases of these elements, in the same method. Most of those were relaxed by a learned potential and then loosely by DFT, which in a few left the potential's cell as it was.", "The states at the Fermi level are averaged over about 0.1 eV.", "A label such as Sr1 counts that element's sites, in the structure's order.", "The formation energy is relative to fcc Sr (ferromagnetic in r²SCAN, unlike the real metal; the moments lower that metal by about 8 meV per Sr atom), hcp Zn and tetragonal In.", "Our list of phases has no other structure of this formula, so none was compared."], "values": {"formation_energy_eV_per_atom": -0.479, "energy_above_hull_meV_per_atom": 29, "cohesive_energy_eV_per_atom": 2.5, "band_gap_eV": 0.0, "states_at_fermi_level_per_eV_per_atom": 0.52, "unenhanced_sommerfeld_coefficient_mJ_per_K2_per_mol_of_atoms": 1.23, "density_g_per_cm3": 4.91, "volume_Å3_per_atom": 32.81, "magnetic_order": "none", "dimensions_of_bonding": 3, "is_polar": false, "nearest_neighbours_Å": {"Sr–Zn": 3.44, "Sr–In": 3.46}, "neighbours": {"Sr1": "2 Zn at 3.47 Å, 6 In (2 at 3.50, 2 at 3.52 and 2 at 3.54 Å) and 6 Sr (1 at 3.94, 4 at 4.00 and 1 at 4.13 Å)", "Sr2": "1 Zn at 3.44 Å, 7 In at 3.46 to 3.53 Å and 6 Sr at 3.99 to 4.10 Å", "Zn": "8 Sr (4 at 3.44 and 4 at 3.47 Å) [cube]", "In1": "8 Sr (4 at 3.46 and 4 at 3.52 Å)", "In2": "8 Sr (6 at 3.48 and 2 at 3.50 Å)", "In3": "8 Sr (4 at 3.51, 2 at 3.53 and 2 at 3.54 Å)"}, "shortest_distances_of_other_pairs_Å": {"In–In": 3.97}, "lowest_mixture_of_other_formulas": [{"formula": "SrIn", "space_group": "Fdd2", "share_of_atoms": 0.667, "formation_energy_eV_per_atom": -0.564, "structure_is_from": "the Materials Project"}, {"formula": "Sr3In2", "space_group": "C2/c", "share_of_atoms": 0.208, "formation_energy_eV_per_atom": -0.484, "structure_is_by_analogy": true}, {"formula": "SrZn2", "space_group": "Imma", "share_of_atoms": 0.125, "formation_energy_eV_per_atom": -0.246, "structure_is_from": "the Materials Project"}], "energy_above_that_mixture_meV_per_atom": 29}, "structure": {"cell": {"a": 5.701, "b": 17.107, "c": 8.074}, "sites": [["Sr", "4k", 0, 0, 0.2441], ["Sr", "8n", 0, 0.3363, 0.2474], ["Zn", "2b", 0.5, 0, 0], ["In", "2c", 0.5, 0, 0.5], ["In", "4i", 0, 0.1694, 0], ["In", "4j", 0, 0.1682, 0.5]], "relaxed_in": "r²SCAN", "before_relaxation": {"source": "a calculated one from the Alexandria database", "space_group": "Cmmm", "cell": {"a": 5.692, "b": 17.109, "c": 8.202}, "sites": [["Sr", "4k", 0, 0, 0.2445], ["Sr", "8n", 0, 0.3362, 0.2487], ["Zn", "2b", 0.5, 0, 0], ["In", "2c", 0.5, 0, 0.5], ["In", "4i", 0, 0.1703, 0], ["In", "4j", 0, 0.1677, 0.5]]}}, "notes_on_the_results": {"notes": ["The relaxed crystal is itself among the listed phases, one from Alexandria.", "No moments survive from a start with parallel spins."]}, "run_times": {"relaxation_and_ground_state": ["The learned potential PET-MAD, first guess at the structure, which DFT may not use (12 atoms): 17 s on 4 vCPUs (Intel Xeon).", "r²SCAN single point, 2 runs (12 atoms): 15 s (120 k-points, light settings) and 23 s (24 k-points, spin-polarised) on 4 vCPUs (AMD EPYC).", "r²SCAN single point, 2 runs (12 atoms): 9 s (216 k-points) and 9 s (120 k-points, spin-polarised, light settings) on 16 vCPUs (AMD EPYC).", "r²SCAN relaxation, 2 runs (12 atoms, 4 steps): 10 s (120 k-points) and 19 s (216 k-points) on 16 vCPUs (AMD EPYC).", "r²SCAN single point with band energies (12 atoms, 144 k-points, bands at 118 k-points): 14 s on 16 vCPUs (AMD EPYC).", "Together these used 20 vCPU-minutes."]}}